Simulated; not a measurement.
{"formula": "C12H8O10P2W2", "space_group": "P-1", "property": "band gap under pressure", "method": {"name": "r²SCAN+rVV10, from cells of slightly less and more volume with the shape and atoms relaxed, at 0 K", "program": "dft", "known_error": "In our tests of r²SCAN on nine mostly stiff crystals without moments, the gap's dE/d ln V was on average 1.0 eV from the measured one and its dE/dP 7 meV per GPa, though a soft crystal's error per GPa can be many times that."}, "notes": ["Its molecules, chains or layers are only weakly bound to one another, so the modulus, and any slope per GPa, is rough.", "The slopes leave out spin–orbit coupling, which can change them.", "The remaining notes are on the crystal's structure and ground state.", "In a crystal of molecules, the gap in r²SCAN+rVV10 was typically 35 to 45% narrower than by G₀W₀ in our tests."], "caution": "Some of these results are doubtful; see the notes after them.", "values": {"gap_slope_with_pressure_meV_per_GPa": -84.8, "gap_slope_with_log_volume_eV": 0.9, "least_direct_gap_slope_with_log_volume_eV": 0.17, "hydrostatic_bulk_modulus_GPa": 10.6}, "structure": {"cell": {"a": 6.532, "b": 7.984, "c": 9.435, "alpha": 83.49, "beta": 75.37, "gamma": 75.43}, "sites": [["W", "2i", 0.1961, 0.2049, 0.2786], ["H", "2i", 0.2709, 0.7547, -0.0065], ["H", "2i", 0.2901, 0.1572, 0.9152], ["H", "2i", 0.2973, 0.7834, 0.1722], ["H", "2i", 0.4701, 0.6066, 0.0721], ["C", "2i", 0.0282, 0.9159, 0.7495], ["C", "2i", 0.0208, 0.2737, 0.4782], ["C", "2i", 0.0336, 0.4315, 0.1956], ["C", "2i", 0.3628, 0.9811, 0.3652], ["C", "2i", 0.385, 0.7422, 0.0629], ["C", "2i", 0.4227, 0.3297, 0.3015], ["P", "2i", 0.4108, 0.1351, 0.0231], ["O", "2i", 0.0593, 0.4391, 0.8479], ["O", "2i", 0.081, 0.683, 0.4077], ["O", "2i", 0.1566, 0.9822, 0.7674], ["O", "2i", 0.4568, 0.8562, 0.4141], ["O", "2i", 0.4523, 0.5979, 0.6863]], "relaxed_in": "r²SCAN+rVV10", "starting_structure": "a measured one from the Crystallography Open Database"}, "ground_state": {"method": "r²SCAN+rVV10", "program": "dft", "energy_above_hull_meV_per_atom": 490, "band_gap_eV": 2.95, "band_gap_with_spin_orbit_eV": 2.91, "magnetic_order": "none"}, "notes_on_the_results": {"notes": ["With 2% less and more volume (steps of 0.02 in ln V), and the shape and atoms relaxed, the pressure changes by +0.23 and −0.19 GPa, which is a bulk modulus of 10.6 GPa. Each 1% of volume changes a by 0.39%, b by 0.52% and c by 0.28%, and the angles too.", "The r²SCAN+rVV10 gap changes by −19 meV when squeezed and by +17 meV when stretched, so dE/d ln V is 0.90 eV and dE/dP is −84.8 meV per GPa.", "The least direct gap changes by −4 meV when squeezed and by +3 meV when stretched, so its dE/d ln V is 0.17 eV and its dE/dP is −16.0 meV per GPa.", "A slope of under 1 eV in the volume is within the method's error, so even its sign is unsure."]}, "run_times": {"this_property": ["r²SCAN+rVV10 relaxation in a fixed cell, 11 runs (34 atoms, 96 k-points): from 30 s (1 step) to 96 s (8 steps) on 16 vCPUs, summing to 12 min.", "r²SCAN+rVV10 single point with band energies, 3 runs (34 atoms, 24 k-points): from 8 s to 20 s (both of those: bands at 50 k-points) on 16 vCPUs, summing to 39 s.", "Together these used 3.3 vCPU-hours."]}}